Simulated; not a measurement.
{"material": "amorphous La₀.₈Y₀.₂O₁.₅ on Ge", "family": "amorphous insulators on silicon, germanium and other cubic channels", "design": {"channel": "Ge", "host": "La", "guest": "Y", "share": 0.2, "nitrogen": 0}, "what": "one cell of amorphous La₀.₈Y₀.₂O₁.₅", "formula": "La29Y7O54", "method": "Quenched from the melt with the learned potential PET-MAD, which also gave the vibrations, and relaxed with its cell in r²SCAN (our DFT code). The gap with vibrations is from one snapshot, so its difference from the gap at rest is noisy. A gap is at Γ. It passes over one filled level for every 20 anions, and up to as many empty ones that are spread over fewer than ten atoms. The optical permittivity is from r²SCAN in VASP.", "check_against_measurements": {"summary": "This method failed its check, against internal photoemission from one group on 12 channels and photoemission from seven groups on silicon. Between channels, a change in the insulator's conduction edge over the channel's valence edge was 0.68 eV off (root mean square), where 0.5 was allowed and predicting no change gives 0.70. A change of insulator was 0.69 eV off for electrons, against 0.64, and 0.87 for holes, against 0.92. Without silica, both were about twice as far off as predicting no change. Against internal photoemission, the conduction edges of insulators other than silica lay 0.5 eV too low on silicon, on average, and 0.5 eV too high on germanium. Barriers for holes were 0.7 eV too high on average, and Al₂O₃'s and HfO₂'s on silicon 0.9 to 2.3 eV too high. Nine of the alloy channels weren't compared, SiGe among them. The channel's gap, which the barrier for electrons subtracts, is unchecked, as are the density, the permittivity and the bonds.", "properties": {}}, "caveats": ["By our own rule, a cell is partly crystallised if its cations' strongest Bragg peak is over half a perfect crystal's. Glassy ones have 0.15 to 0.4 of it, and some lie between.", "The hybrid's gaps of these glasses can miss those of real films by about 2 eV either way. Silica's is 9.9 eV against a measured 8.9 (Afanas'ev and Stesmans, 2000)."], "quench_ps": 13.8, "partly_crystallised": true, "density_g_cm3": 6.246, "optical_permittivity_zz": 4.287, "gap_ev": {"r2scan": 3.968, "hse06": 4.938, "dielectric_dependent_pbe0": 5.534, "dielectric_dependent_pbe0_with_vibrations": 5.155}, "cations": {"La": {"anions_around": 6.31, "median_bond_angstrom": 2.451}, "Y": {"anions_around": 6.143, "median_bond_angstrom": 2.309}}, "largest_force_left_ev_angstrom": 0.053, "structure_from_learned_potential": {"lattice_angstrom": [[11.335, 0.0, 0.0], [0.0, 11.335, 0.0], [0.0, 0.0, 11.335]], "sites_fractional": [["O", 0.9556, 0.2978, 0.5606], ["O", 0.9427, 0.1561, 0.8081], ["Y", 0.8126, 0.5017, 0.9518], ["La", 0.2542, 0.0073, 0.6981], ["O", 0.6198, 0.0129, 0.9889], ["La", 0.4843, 0.7032, 0.2134], ["La", 0.7951, 0.6718, 0.684], ["La", 0.6228, 0.3758, 0.1674], ["O", 0.618, 0.3087, 0.5614], ["O", 0.171, 0.8939, 0.8463], ["O", 0.2009, 0.2633, 0.8441], ["Y", 0.6371, 0.3506, 0.7508], ["O", 0.4764, 0.2293, 0.118], ["La", 0.4571, 0.7176, 0.6702], ["La", 0.197, 0.016, 0.2045], ["La", 0.0245, 0.8248, 0.475], ["O", 0.0426, 0.9834, 0.3354], ["O", 0.1733, 0.3994, 0.4325], ["O", 0.1506, 0.8678, 0.0783], ["La", 0.9835, 0.822, 0.9524], ["La", 0.546, 0.0501, 0.1838], ["O", 0.3502, 0.6852, 0.0481], ["O", 0.9576, 0.2158, 0.3272], ["O", 0.8148, 0.4515, 0.7561], ["O", 0.9649, 0.3687, 0.9522], ["O", 0.8196, 0.4682, 0.1432], ["O", 0.3197, 0.6003, 0.7879], ["O", 0.8772, 0.8122, 0.1307], ["O", 0.4828, 0.7482, 0.445], ["La", 0.0978, 0.1135, 0.9327], ["O", 0.2176, 0.1901, 0.0835], ["O", 0.6041, 0.5717, 0.6918], ["O", 0.3862, 0.9185, 0.1617], ["O", 0.651, 0.8528, 0.2285], ["La", 0.5806, 0.4967, 0.4704], ["Y", 0.3803, 0.2334, 0.9505], ["O", 0.4942, 0.8086, 0.8618], ["O", 0.2917, 0.1216, 0.357], ["O", 0.7297, 0.1904, 0.2066], ["La", 0.135, 0.6873, 0.7403], ["Y", 0.3308, 0.8626, 0.9741], ["O", 0.8078, 0.0329, 0.469], ["O", 0.0118, 0.6124, 0.3131], ["La", 0.3546, 0.906, 0.4324], ["La", 0.1066, 0.1742, 0.4654], ["La", 0.3067, 0.3533, 0.2306], ["O", 0.3584, 0.4189, 0.031], ["O", 0.675, 0.1503, 0.7705], ["Y", 0.5562, 0.9897, 0.7895], ["La", 0.1651, 0.4536, 0.9493], ["La", 0.4672, 0.5566, 0.9261], ["O", 0.0724, 0.0108, 0.5903], ["La", 0.7872, 0.2462, 0.4438], ["La", 0.2551, 0.6065, 0.4455], ["La", 0.4566, 0.1893, 0.4868], ["O", 0.5311, 0.0289, 0.3902], ["O", 0.4457, 0.9769, 0.6222], ["La", 0.8706, 0.9991, 0.6889], ["O", 0.4927, 0.3426, 0.3474], ["La", 0.9665, 0.3268, 0.1608], ["La", 0.812, 0.6451, 0.2651], ["O", 0.6808, 0.86, 0.6727], ["Y", 0.969, 0.3393, 0.7496], ["La", 0.157, 0.6672, 0.1681], ["La", 0.8712, 0.0154, 0.2431], ["La", 0.6633, 0.8828, 0.4605], ["O", 0.3776, 0.0467, 0.8749], ["O", 0.4504, 0.3515, 0.8036], ["O", 0.8045, 0.4543, 0.417], ["La", 0.6928, 0.8147, 0.0034], ["O", 0.2112, 0.793, 0.3426], ["La", 0.773, 0.1486, 0.9551], ["O", 0.0656, 0.6301, 0.5523], ["O", 0.8166, 0.6857, 0.8878], ["O", 0.8337, 0.9538, 0.8917], ["O", 0.2622, 0.7976, 0.5992], ["La", 0.2892, 0.3878, 0.6763], ["O", 0.2811, 0.1956, 0.5979], ["O", 0.0783, 0.6391, 0.957], ["O", 0.616, 0.5633, 0.2847], ["O", 0.9583, 0.1135, 0.0817], ["O", 0.1075, 0.4712, 0.7374], ["O", 0.1317, 0.4442, 0.1504], ["O", 0.6172, 0.6251, 0.0497], ["Y", 0.9951, 0.4775, 0.4607], ["O", 0.3954, 0.5239, 0.5587], ["O", 0.3298, 0.5644, 0.2663], ["O", 0.6721, 0.3635, 0.9521], ["O", 0.8223, 0.7473, 0.4591], ["O", 0.9554, 0.8079, 0.6963]]}, "structure_after_r2scan": {"lattice_angstrom": [[11.245, -0.045, 0.003], [-0.045, 10.614, 0.011], [0.003, 0.011, 12.283]], "sites_fractional": [["O", 0.9244, 0.2986, 0.552], ["O", 0.0429, 0.1322, 0.7518], ["Y", 0.8585, 0.5019, 0.9352], ["La", 0.2255, 0.0268, 0.7169], ["O", 0.5982, 0.0617, 0.9702], ["La", 0.4326, 0.6986, 0.2067], ["La", 0.7754, 0.6747, 0.6986], ["La", 0.6319, 0.3764, 0.1945], ["O", 0.6311, 0.3033, 0.5556], ["O", 0.1935, 0.8399, 0.8304], ["O", 0.2434, 0.3111, 0.8854], ["Y", 0.6618, 0.3511, 0.7313], ["O", 0.4902, 0.2252, 0.1384], ["La", 0.4519, 0.7334, 0.6996], ["La", 0.2172, 0.0034, 0.2107], ["La", 0.9979, 0.8499, 0.4586], ["O", 0.0398, 0.8882, 0.2767], ["O", 0.0956, 0.41, 0.3953], ["O", 0.1349, 0.9525, 0.0396], ["La", 0.9986, 0.8283, 0.938], ["La", 0.5568, 0.0458, 0.2165], ["O", 0.2687, 0.6979, 0.07], ["O", 0.9637, 0.16, 0.3353], ["O", 0.8405, 0.4674, 0.736], ["O", 0.948, 0.32, 0.9019], ["O", 0.8183, 0.4714, 0.1133], ["O", 0.3452, 0.5799, 0.8202], ["O", 0.864, 0.8041, 0.089], ["O", 0.4983, 0.7335, 0.4938], ["La", 0.0979, 0.1674, 0.961], ["O", 0.2479, 0.1898, 0.0959], ["O", 0.585, 0.5508, 0.7101], ["O", 0.399, 0.9218, 0.1406], ["O", 0.7151, 0.8866, 0.2804], ["La", 0.5837, 0.5147, 0.4652], ["Y", 0.4087, 0.2245, 0.9734], ["O", 0.4929, 0.821, 0.8749], ["O", 0.279, 0.1596, 0.3493], ["O", 0.7293, 0.1744, 0.2161], ["La", 0.1173, 0.6732, 0.7167], ["Y", 0.3226, 0.8709, 0.9656], ["O", 0.8387, 0.9882, 0.5124], ["O", 0.953, 0.6132, 0.306], ["La", 0.3418, 0.8967, 0.4754], ["La", 0.1085, 0.2038, 0.4724], ["La", 0.316, 0.3404, 0.2241], ["O", 0.414, 0.4418, 0.0443], ["O", 0.7229, 0.1586, 0.7724], ["Y", 0.5387, 0.0415, 0.7893], ["La", 0.2141, 0.511, 0.9698], ["La", 0.5391, 0.5605, 0.9284], ["O", 0.1433, 0.9743, 0.5295], ["La", 0.7801, 0.2053, 0.437], ["La", 0.2388, 0.5606, 0.4682], ["La", 0.4443, 0.214, 0.4891], ["O", 0.5264, 0.0213, 0.4103], ["O", 0.422, 0.9704, 0.6518], ["La", 0.8594, 0.0117, 0.7111], ["O", 0.508, 0.3336, 0.344], ["La", 0.9609, 0.3531, 0.2169], ["La", 0.775, 0.6712, 0.2188], ["O", 0.6713, 0.879, 0.6975], ["Y", 0.9907, 0.3351, 0.7237], ["La", 0.126, 0.6682, 0.2171], ["La", 0.8881, 0.0057, 0.2004], ["La", 0.6636, 0.8652, 0.4731], ["O", 0.3499, 0.054, 0.8791], ["O", 0.4897, 0.2565, 0.7924], ["O", 0.7899, 0.4022, 0.3553], ["La", 0.6815, 0.8497, 0.9709], ["O", 0.2648, 0.7977, 0.3267], ["La", 0.772, 0.1899, 0.9666], ["O", 0.0419, 0.6533, 0.5306], ["O", 0.7478, 0.6674, 0.8877], ["O", 0.8562, 0.991, 0.9141], ["O", 0.2745, 0.7335, 0.5992], ["La", 0.3327, 0.3829, 0.7175], ["O", 0.2722, 0.2063, 0.6018], ["O", 0.0307, 0.6093, 0.905], ["O", 0.5936, 0.5817, 0.2845], ["O", 0.9518, 0.176, 0.0949], ["O", 0.1377, 0.4547, 0.6737], ["O", 0.1253, 0.455, 0.1384], ["O", 0.5918, 0.6914, 0.0776], ["Y", 0.924, 0.5065, 0.4611], ["O", 0.3913, 0.4443, 0.5347], ["O", 0.3034, 0.5509, 0.2868], ["O", 0.6786, 0.3904, 0.9208], ["O", 0.7683, 0.6548, 0.497], ["O", 0.9463, 0.8106, 0.7317]]}, "run_times": ["r²SCAN and HSE06 on the channel's crystal in our DFT code (8 atoms): 44 s on 16 vCPUs (Intel Xeon).", "melt, quench and vibrations of the glass with PET-MAD, 6 runs (90 atoms): 1,531 to 1,682 s each on 4 vCPUs (AMD EPYC).", "r²SCAN relaxation of the glass in our DFT code, 6 runs (90 atoms): 115 to 492 s each on 16 vCPUs (AMD EPYC).", "levels of the glass in our DFT code, once with HSE06 and twice with dielectric-dependent PBE0, 6 runs (90 atoms): 257 to 524 s each on 16 vCPUs (AMD EPYC, Intel Xeon).", "melt and quench of the insulator on the channel with PET-MAD, 10 runs (214 atoms): 739 to 1,853 s each on 16 vCPUs (AMD EPYC, Intel Xeon).", "r²SCAN relaxation of the stack in our DFT code, 10 runs (214 atoms): 331 to 836 s each on 16 vCPUs (AMD EPYC, Intel Xeon)."]}